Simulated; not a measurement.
{"formula": "MnCrGeO6", "space_group": "P4_2nm", "property": "surface energy and band edges", "of": {"face": "(1 0 0)", "terminations": ["3 O, with MnCrGe at 0.86 Å beneath it as cut", "3 O, with MnCrGe at 0.86 Å beneath it as cut"]}, "method": {"name": "r²SCAN+U (U = 1.7 eV on Mn and 1 eV on Cr) on a slab", "program": "dft", "known_error": "Magnets with a gap are untested, and on ten faces of other crystals ionisation energies were on average 0.8 eV too low in r²SCAN and 0.4 eV off in HSE06, and up to 1.7 and 1.1 too low. No slab in those tests had a U."}, "notes": ["The slab was started in the crystal's magnetic order, and no other was tried at the face.", "The band edges are the crystal's own, and leave out the face's states in the gap, which either side may hold.", "The moments are sizes, for each element's outermost atoms, however deep those lie. Each is within a sphere whose radius is about 0.4 of its atom's shortest bond, so a change in that bond at the face changes the value by that alone.", "The cut breaks 5.2 Cr–O (1.89 Å), 5.2 Ge–O (1.89 Å) and 5.2 Mn–O (1.89 Å) bonds per nm², for the two new faces together.", "The slab's two sides end in the same planes, but their atoms may lie differently, so its energy and stress are their means, and any pair of numbers has one for each.", "The slab is bare and stoichiometric. A learned potential (PET-OMat) chose its cut and starting positions, from which r²SCAN+U relaxed it, with its middle held. A reconstruction may have been missed.", "The remaining notes are on the crystal's structure and ground state.", "In our tests on oxides, the gap in r²SCAN with a U missed measured ones by 0.5 eV on average, and was about as often too wide as too narrow.", "r²SCAN+U can choose the wrong magnetic order, or give one to a crystal that really has none."], "caution": "Some of these results are doubtful; see the notes after them.", "values": {"mean_surface_energy_J_per_m2": 1.32, "ionisation_energy_eV": [8.02, 7.78], "electron_affinity_eV": [7.17, 6.92], "filled_surface_states_above_valence_top_eV": 0.53, "mean_tensile_surface_stress_averaged_over_directions_N_per_m": 1.5, "outer_atoms_move_out_from_slab_middle_A": [{"O": 0.07}, {"O": {"least": 0.05, "greatest": 0.15}}], "moment_within_spheres_of_topmost_atoms_μB": [{"Mn": 2.62, "Cr": 1.61}, {"Mn": {"least": 2.58, "greatest": 3.29}, "Cr": {"least": 0.96, "greatest": 1.6}}], "their_moment_within_spheres_in_the_crystal_μB": [{"Mn": 2.59, "Cr": 1.73}, {"Mn": 2.59, "Cr": 1.73}]}, "structure": {"cell": {"a": 4.397, "c": 8.702}, "sites": [["Mn", "2a", 0, 0, 0], ["Cr", "2a", 0, 0, 0.332], ["Ge", "2a", 0, 0, 0.6642], ["O", "4c", 0.1956, 0.1956, 0.8307], ["O", "4c", 0.1959, 0.1959, 0.5004], ["O", "4c", 0.1966, 0.1966, 0.1644]], "relaxed_in": "r²SCAN+U (U = 1.7 eV on Mn and 1 eV on Cr)", "starting_structure": "a calculated one from the Alexandria database", "slab": {"atoms": 180, "thickness_A": 22.0, "surface_cell": {"a": 8.79, "b": 9.75, "gamma": 116.8}}}, "ground_state": {"method": "r²SCAN+U", "program": "dft", "energy_above_hull_meV_per_atom": 21, "magnetic_order": "antiferromagnetic"}, "notes_on_the_results": {"notes": ["A calculation of the band edges in HSE06 failed.", "In the slab's middle, the orbitals that have a U started from the crystal's own filling. Near its faces they went on from a thinner slab's, which had started from that too. The free atoms were slightly shaken. Some or all of the outer Cr and Mn ions ended in another filling than the crystal's. The outer ions' other fillings weren't searched, and one may lie lower."]}, "run_times": {"this_property": ["The learned potential PET-OMat, first guess at the structure, which DFT may not use (36 atoms): 14 s on 4 vCPUs (AMD EPYC).", "The learned potential PET-OMat, screening and relaxations of candidate slabs, 6 runs: from 6 s (at most 96 atoms) to 4.9 min (at most 200 atoms, 1 face) on 16 vCPUs, summing to 13 min.", "r²SCAN+U relaxation in a fixed cell, 8 runs (spin-polarised): from 2.8 min (36 atoms, 96 k-points, 5 steps) to 29 min (180 atoms, 9 k-points, cell with vacuum, 8 steps) on 16 vCPUs (Intel Xeon), summing to 1.9 h.", "r²SCAN+U relaxation in a fixed cell (216 atoms, 8 k-points, spin-polarised, cell with vacuum, 7 steps): 24 min on 32 vCPUs (Intel Xeon).", "r²SCAN+U single point, 12 runs (spin-polarised): from 45 s (36 atoms, 96 k-points) to 22 min (180 atoms, 12 k-points, cell with vacuum) on 16 vCPUs (Intel Xeon), summing to 96 min.", "r²SCAN+U single point with band energies, 4 runs (spin-polarised): from 21 s (36 atoms, 75 k-points, bands at 1 k-point) to 30 min (216 atoms, 10 k-points, bands at 17 k-points, cell with vacuum) on 16 vCPUs (Intel Xeon), summing to 86 min.", "r²SCAN+U single point with band energies (36 atoms, 32 k-points, bands at 1 k-point, spin-polarised): 35 s on 4 vCPUs (Intel Xeon).", "HSE06 single point with band energies (36 atoms, 32 k-points, bands at 4 k-points, spin-polarised): 1.8 min on 16 vCPUs (Intel Xeon).", "HSE06 single point, unfinished, 2 runs (108 atoms, 4 k-points, spin-polarised, cell with vacuum): 20 h each on 32 vCPUs (Intel Xeon).", "Together these used 1375 vCPU-hours.", "These runs were for 3 cuts of its faces together."]}}